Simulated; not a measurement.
{"formula": "NiAlCr4S8", "space_group": "F-43m", "property": "electronic permittivity and Born charges", "method": {"name": "HSE06 perturbation theory, with the ions held, on the structure from r²SCAN, in its magnetic order and averaged over that order's domains", "program": "dft", "known_error": "In our tests of HSE06 on 15 magnetic insulators, beside four in which it gave no value or didn't finish, the electronic permittivity was typically 6% from the measured one, and no crystal's mean error was much over 10%, except in two compounds of Eu, whose values were 20 and 51% too high."}, "notes": ["The indices and the reflectance, at normal incidence, hold well below the gap and above the vibrations, and the polarisability is by Clausius and Mossotti's relation.", "Tensors have x along a and y in the plane of a and b, and a Born tensor is that of the atom at its site's listed position, with a row for each direction of the field. An element's sites are numbered in the structure's order.", "The structure's stability wasn't tested in HSE06.", "The remaining notes are on the crystal's structure and ground state.", "r²SCAN's large moments can open a gap in a chalcogenide or pnictide of Fe, Co or Ni that is really a metal, as FeSe is, though a real gap may also be over twice as wide.", "r²SCAN can choose the wrong magnetic order, or give one to a crystal that really has none."], "caution": "Some of these results are doubtful; see the notes after them.", "values": {"electronic_permittivity": 8.55, "refractive_index": 2.92, "principal_refractive_indices": [2.924, 2.924, 2.924], "birefringence": 0.0, "reflectance_below_the_gap": 0.24, "electronic_polarisability_Å3_per_formula_unit": 41.3, "electronic_permittivity_tensor": [[8.55, 0, 0], [0, 8.55, 0], [0, 0, 8.55]], "born_charges_e": [{"site": "Ni", "mean": 0.03}, {"site": "Al", "mean": 3.09}, {"site": "Cr", "mean": 2.16, "tensor": [[2.16, 0.5, 0.5], [0.5, 2.16, 0.5], [0.5, 0.5, 2.16]]}, {"site": "S1", "mean": -1.89, "tensor": [[-1.89, -0.22, -0.22], [-0.22, -1.89, -0.22], [-0.22, -0.22, -1.89]]}, {"site": "S2", "mean": -1.05, "tensor": [[-1.05, 0.29, 0.29], [0.29, -1.05, 0.29], [0.29, 0.29, -1.05]]}]}, "structure": {"cell": {"a": 9.886}, "sites": [["Ni", "4a", 0, 0, 0], ["Al", "4c", 0.25, 0.25, 0.25], ["Cr", "16e", 0.6303, 0.6303, 0.6303], ["S", "16e", 0.3828, 0.3828, 0.3828], ["S", "16e", 0.8699, 0.8699, 0.8699]], "relaxed_in": "r²SCAN", "starting_structure": "a guess, made by putting other elements into another crystal's structure, and relaxing or resizing it with learned potentials"}, "ground_state": {"method": "r²SCAN", "program": "dft", "energy_above_hull_meV_per_atom": 0, "magnetic_order": "antiferromagnetic"}, "notes_on_the_results": {"notes": ["Where the gap without exact exchange is narrow or closed, as it is here, HSE06's electronic permittivity can be far off.", "The remaining notes are on the crystal's structure and ground state.", "In its magnetic order, a distortion strains the crystal by up to 1.9% and shifts atoms by up to 0.08 Å, which is averaged out in the structure that is given."]}, "run_times": {"this_property": ["HSE06 single point (28 atoms, 3×3×3 k-mesh, spin-polarised): 42 s on 16 vCPUs (AMD EPYC).", "HSE06 DFPT permittivity and Born charges with their ground state (28 atoms, 3×3×3 k-mesh, further k-points of its own for the field's response, spin-polarised): 17 min on 32 vCPUs (AMD EPYC).", "Together these used 9.4 vCPU-hours."]}}